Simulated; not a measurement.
{"formula": "IrPt4", "space_group": "I4/m", "property": "electric field gradients and quadrupole couplings", "method": {"name": "r²SCAN", "program": "dft", "known_error": "These runs use's own PAW data, which differ from the ground state's."}, "notes": ["The gradients are for atoms at rest. Vzz is the tensor's principal value of largest size. A coupling is the size of eQVzz/h, for the isotope's tabulated quadrupole moment Q (Stone, IAEA, INDC(NDS)-0833, 2021).", "Spin–orbit coupling is left out, which can move the gradients at and beside Ir and Pt. In our tests it moved some heavy elements' by next to nothing, and Bi's in Bi₂Se₃ by over half.", "We haven't compared a gradient at Pt with measurement, so the known error doesn't cover it."], "caution": "Some of these results are doubtful; see the notes after them.", "values": {"sites": {"Ir": {"Vzz_1e21_V_per_m2": -0.03}, "Pt": {"Vzz_1e21_V_per_m2": 3.16, "asymmetry": 0.95}}}, "structure": {"cell": {"a": 6.196, "c": 3.922}, "sites": [["Ir", "2a", 0, 0, 0], ["Pt", "8h", 0.2025, 0.3992, 0]], "relaxed_in": "r²SCAN", "starting_structure": "a calculated one from the Alexandria database"}, "ground_state": {"method": "r²SCAN", "program": "dft", "energy_above_hull_meV_per_atom": 50, "magnetic_order": "none"}, "notes_on_the_results": {"notes": ["At Ir, a coarser mesh of k-points changes the gradient by 39%.", "By Löwdin's projections in the DFT code, Ir's d orbitals hold 7.88 electrons, and dxy + dx²−y² − (dxz + dyz)/2 − dz² is +0.01, with z along the axis of Vzz. These counts move charge from anions to cations, so they compare only between sites with like neighbours, and to about 0.03 electron. A positive imbalance makes Vzz more positive, but uneven p orbitals, which aren't counted, often outweigh it.", "The gradient at Pt is what is left of large parts that cancel.", "The gradient at Ir is less sure than the known error says.", "At Pt, a coarser mesh of k-points may change the gradient by up to a quarter, or by 0.04 × 10²¹ V/m² where it is small.", "At Ir the asymmetry comes out as 0.00, with Vzz along c, and 191Ir's coupling and highest NQR line as 0.547 and 0.274 MHz. Only Vzz is given as a value, and it shows only that the gradient is near zero, since in a metal so small a one may be mostly the k-mesh's noise.", "Where the asymmetry is near 1, Vzz's sign and axis say little.", "The remaining notes are on the crystal's structure and ground state.", "Another structure of this formula, one from Alexandria in space group R-3m, lies 19 meV per atom below the crystal."]}, "run_times": {"this_property": ["r²SCAN single point with electric field gradients (5 atoms, 5,324 k-points): 36 s on 4 vCPUs (Intel Xeon).", "r²SCAN single point with electric field gradients on a coarser k-mesh as a check (5 atoms, 2,592 k-points): 33 s on 4 vCPUs (Intel Xeon).", "r²SCAN single point (5 atoms, 1,215 k-points): 12 s on 4 vCPUs (Intel Xeon).", "Together these used 5.4 vCPU-minutes."]}}